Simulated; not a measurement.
{"formula": "K2TeO2F4", "space_group": "I4/m", "property": "refractive index and optical absorption", "method": {"name": "r²SCAN by independent particles, moved to HSE06's gap, without excitons, local fields, phonons or spin–orbit coupling", "program": "dft", "known_error": "In our tests on 54 crystals with direct gaps over 1.2 eV, it missed the refractive index measured below the gap by 3% on average, while Abbe numbers were about a quarter too high, and absorption near the edge was often only half the measured."}, "notes": ["If p, d or f levels of Te form a band edge, spin–orbit coupling mixes them, which can brighten a weak or forbidden transition, though not one that parity forbids, and can shrink the spread between polarisations.", "The remaining notes are on the crystal's structure and ground state.", "The gap in r²SCAN is typically 20 to 30% too narrow, by our tests."], "values": {"refractive_index_at_long_wavelengths": 1.5, "electronic_permittivity": 2.25, "refractive_index_at_589_nm": 1.51, "refractive_index_at_589_nm_by_polarisation": {"across c": 1.48, "along c": 1.57}, "birefringence_at_long_wavelengths": 0.089, "birefringence_at_589_nm": 0.095, "abbe_number": 61, "onset_of_direct_absorption_at_1_per_μm_eV": 5.84, "onset_above_band_gap_eV": 0.41, "onset_of_direct_absorption_at_10_per_μm_eV": 6.56, "direct_absorption_at_589_nm_per_μm": 0, "efficiency_of_an_ideal_solar_cell_0.5_μm_thick_by_direct_absorption_percent": 0.0}, "structure": {"cell": {"a": 5.675, "c": 9.544}, "sites": [["K", "4d", 0, 0.5, 0.25], ["Te", "2a", 0, 0, 0], ["O", "4e", 0, 0, 0.1896], ["F", "8h", 0.1688, 0.2973, 0]], "relaxed_in": "r²SCAN", "starting_structure": "a calculated one, made by putting other elements into a structure from the Materials Project or the Crystallography Open Database and relaxing it with the learned potential PET-OMat"}, "ground_state": {"method": "r²SCAN", "program": "dft", "energy_above_hull_meV_per_atom": 0, "magnetic_order": "none"}, "notes_on_the_results": {"notes": ["Every transition is moved up by 1.26 eV, which makes the least direct gap 5.45 eV, as in HSE06. The band gap in HSE06 is 5.43 eV, and without phonons nothing is absorbed between the two.", "The transition across r²SCAN's least direct gap, at Γ, is forbidden or nearly so: its Kane energy 2|p|²/m is under 0.01 eV. The first transition at that point whose mean Kane energy is 1 eV or more lies 2.07 eV higher.", "Direct absorption that is under 1 per μm, but can still matter in a thick piece, begins at the least direct gap of 5.45 eV.", "Some polarisation reaches 1 per μm at 5.83 eV, and at 6.57 eV all of them do, a spread of 0.74 eV. By axis, it is first reached at 5.83 eV across c and 6.57 eV along c.", "Up to 12 eV, the mean ε₂, smoothed by 0.1 eV, has peaks of 0.67 at 6.7 eV, 3.1 at 8.4 eV, 1.9 at 9.9 eV and 1.8 at 10.4 eV.", "The onsets share the error of HSE06's gap. In our tests on crystals other than halides to which it gave 4 to 6 eV, HSE06 missed 14 measured band gaps by 0.4 eV on average, nearly always too narrow, and 28 edges of absorption by as much, either way."]}, "run_times": {"this_property": ["HSE06 single point with band energies (9 atoms, 32 k-points, bands at 2 k-points): 5 s on 16 vCPUs (AMD EPYC).", "r²SCAN single point with independent-particle optics (9 atoms, 5×5×5 k-mesh, 69 bands, k·p interpolation between the k-points): 20 s on 4 vCPUs (AMD EPYC).", "r²SCAN single point with independent-particle optics (9 atoms, 5×5×5 k-mesh, 1 k-point for the optics, 18 empty bands): 9 s on 4 vCPUs (Intel Xeon).", "Together these used 3.3 vCPU-minutes."]}}